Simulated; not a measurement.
{"series": "N at the O vacancy of amorphous In₂O₃ in a stack of amorphous HfO₂ on amorphous In₂O₃, by its depth at interface 1, amorphous In₂O₃ under amorphous HfO₂", "what_changes": "its depth, and with it the local bonds and strain, which differ from site to site", "about": "These values are gathered from the members' own records, and the series may have further members that aren't given here. A pair of members is compared in the methods that have both. The methods disagree on it if two put it in opposite orders, each by more than any stated margin, and it's otherwise too close to tell if one is within that margin. Signs are counted likewise. A percentage is null where the mean size is within the margin. Agreement between methods doesn't show that they're right.", "quantities": [{"quantity": "the binding energy against the free atoms or radicals, in eV, with the Fermi level at mid-gap in amorphous In₂O₃", "methods_and_checks": ["Plane-wave PAW DFT, with waves that fade out about a cutoff of 510 eV and end at 561, the one k-point (¼, ¼, ¼) and 0.01 eV of Gaussian smearing. The meta-GGA r²SCAN and the screened hybrid HSE06 each relaxed all the atoms, at a fixed lattice. The learned potential PET-MAD proposed the forms. Each defect is in its lowest held charge, and a group such as OH is whole unless a note says otherwise. A layer's band edges are calculated apart, in the same functional on a k-mesh, and lined up by the potential at its inner atoms. They are the bulk material's, and lack a thin layer's confinement, though a monolayer's are those of the lone sheet. A crystal's have r²SCAN's shift from spin–orbit coupling, which nothing else has, and a glass's lie in the tails of its bands. Against 10 measured activation energies of H₂'s reaction with dangling bonds and of the H's loss, with zero-point terms, HSE06 was 0.35 eV off on average (16% of their size). That missed our marks, but beat predicting no change between like cases. The others' mean misses were: HISS 0.36 eV (17%), r²SCAN 0.39 eV (18%). At the Si and Ge of a channel, its barriers counted from H₂ in the gas were on average 0.33 eV too low (21%), and its energies to free an H atom 0.48 eV too high (18%). Some of the measured barriers count from H₂ dissolved in the oxide, which could move that first error by 0.1 eV (6%) either way. Those are all in Si, SiGe, SiC or SiO₂, and no other material's, passivant's or step's energy was checked. r²SCAN's anharmonic X–H stretches were on average 2.6% from 12 measured ones, some of them on free surfaces. That failed our check, as it did no better between like cases than predicting no change. Against 10 measured levels of dangling bonds at Si and SiC under SiO₂, HSE06 was 0.58 eV off on average (28% of the gap). That failed our check, as it did no better between like cases than predicting no change. On Si its +1/0 levels were on average 0.31 eV too low (28%), and its 0/−1 levels 0.13 eV too high (12%). On SiC those of a C adatom over a second-layer C, which may not be the measured centre, were 2.01 eV too high (62%). Against 46 measured levels of main-group defects in bulk crystals, placed in the middle of such stacks' channels, HSE06 gave a value for 43, and was 0.13 eV off on average (7% of the gap). That missed our marks, but beat predicting no change between like cases. Against 24 measured levels of transition metals placed likewise, HSE06 was 0.18 eV off on average (13% of the gap). That passed our check. Against 9 measured levels in insulators, which are less surely assigned, HSE06 gave a value for 7, and was 0.54 eV off on average (8% of the insulator's calculated gap), mostly too low. That missed our marks, but beat predicting no change between like cases. Against 36 measured valence offsets at insulators, HSE06 was 0.73 eV off on average (36% of their size), mostly too low. That missed our marks, but beat predicting no change between like cases. HSE06's isotropic hyperfine couplings were a median of 22% from 9 measured ones. That missed our marks, but beat predicting no change between like cases."], "members": [{"member": "at a depth of 0.6 Å (O237, which was bonded to two In and one Hf)", "note": "At mid-gap HSE06 has the charge +2 when bare, and +5 with the passivant. In HSE06's charge +5 the passivant has left the vacancy's neighbours, and bonds only to O197 and O61. The vacancy has itself moved or spread, so that charge's energies and levels include a rearrangement, which the bare defect's may lack. In HSE06's charge +4 the passivant has left the vacancy's neighbours, and bonds only to O197 and O61. The vacancy has itself moved or spread, so that charge's energies and levels include a rearrangement, which the bare defect's may lack. In HSE06's charge +1 the passivated vacancy has moved or spread, by the test that the bare one has. Such a charge's energies and levels include that rearrangement. With the passivant: In HSE06 these atoms have left their sites in the clean stack, by up to 3.4 Å: in charge +5 and +4, In13, O61, O96, O107, O111, O120, O197, O220 and O239; in charge +3 and +2, In13, O61, O96, O107, O111, O120, O220 and O239; in charge +1, In5, In13, O61, O96, O107, O111, O120, O220 and O239. The energies and levels of such a charge include that rearrangement. With the passivant: In HSE06's charge +5, +4, +3, +2 and +1 the stack has rebonded well beyond the defect, and an atom over 5 Å away has moved by over 1 Å. Its energy and levels include that rearrangement. "}, {"member": "at a depth of 1.3 Å (O91, which was bonded to three In and one Hf)", "note": "At mid-gap HSE06 has the charge +2 when bare, and +5 with the passivant. In HSE06's charge +5 the passivant has left the vacancy's neighbours, and bonds only to O90 and O126. The vacancy has itself moved or spread, so that charge's energies and levels include a rearrangement, which the bare defect's may lack. In HSE06's charge +4 and +3 the passivated vacancy has moved or spread, by the test that the bare one has. Such a charge's energies and levels include that rearrangement. Bare: In r²SCAN charge +2 lies 0.88 eV lower, by its relaxation alone, once the defect has moved to a site nearby, which isn't counted here. With the passivant: In HSE06 these atoms have left their sites in the clean stack, by up to 3.5 Å: in charge +5, In38, O57, O61, O79, O96 and O239; in charge +4 and +3, N251, In38, O57, O61, O79, O96 and O239; in charge +2, O57, O61, O96 and O239; in charge +1, O61, O96 and O239. The energies and levels of such a charge include that rearrangement. With the passivant: In charge +3 the atoms ended in different forms in HSE06 and r²SCAN, so part of their difference is one of structure. With the passivant: In HSE06's charge +5, +4, +3, +2 and +1 the stack has rebonded well beyond the defect, and an atom over 5 Å away has moved by over 1 Å. Its energy and levels include that rearrangement. With the passivant: In HSE06 the far atoms' potential fits the model of charge +5, +4 and +3 poorly, so its correction is less sure."}, {"member": "at a depth of 2.4 Å (O130, which was bonded to four In)", "note": "At mid-gap HSE06 has the charge +2 when bare, and +5 with the passivant. With the passivant: In HSE06 these atoms have left their sites in the clean stack, by up to 2.1 Å: in charge +5 and +4, N251 and In29; in charge +3, +2 and +1, N251; in charge −1, O220. The energies and levels of such a charge include that rearrangement. With the passivant: In charge +4 and +3 the atoms ended in different forms in HSE06 and r²SCAN, so part of their difference is one of structure. "}, {"member": "at a depth of 6.5 Å (O86, which was bonded to four In)", "note": "At mid-gap HSE06 has the charge +2 when bare, and +5 with the passivant. In HSE06's charge +5 and +4 the passivated vacancy has moved or spread, by the test that the bare one has. Such a charge's energies and levels include that rearrangement. With the passivant: In r²SCAN charge +2 lies 1.15 eV lower, by its relaxation alone, once the defect has moved to a site nearby, which isn't counted here. With the passivant: In r²SCAN charge +1 lies 0.36 eV lower, by its relaxation alone, once the defect has moved to a site nearby, which isn't counted here. With the passivant: In HSE06 these atoms have left their sites in the clean stack, by up to 2.5 Å: in charge +5, N251, In5, In28, In44, O54, O61, O121 and O128; in charge +4, N251, In5, In28, In44, O54, O61, O121, O128 and O240. The energies and levels of such a charge include that rearrangement. With the passivant: In HSE06's charge +5 and +4 the stack has rebonded well beyond the defect, and an atom over 5 Å away has moved by over 1 Å. Its energy and levels include that rearrangement. With the passivant: In HSE06 the far atoms' potential fits the model of charge +5 and +4 poorly, so its correction is less sure. "}]}, {"quantity": "the energy that passivation takes up, in eV, with atoms exchanged with their elements and the Fermi level at mid-gap in amorphous In₂O₃", "methods_and_checks": ["Plane-wave PAW DFT, with waves that fade out about a cutoff of 510 eV and end at 561, the one k-point (¼, ¼, ¼) and 0.01 eV of Gaussian smearing. The meta-GGA r²SCAN and the screened hybrid HSE06 each relaxed all the atoms, at a fixed lattice. The learned potential PET-MAD proposed the forms. Each defect is in its lowest held charge, and a group such as OH is whole unless a note says otherwise. A layer's band edges are calculated apart, in the same functional on a k-mesh, and lined up by the potential at its inner atoms. They are the bulk material's, and lack a thin layer's confinement, though a monolayer's are those of the lone sheet. A crystal's have r²SCAN's shift from spin–orbit coupling, which nothing else has, and a glass's lie in the tails of its bands. Against 10 measured activation energies of H₂'s reaction with dangling bonds and of the H's loss, with zero-point terms, HSE06 was 0.35 eV off on average (16% of their size). That missed our marks, but beat predicting no change between like cases. The others' mean misses were: HISS 0.36 eV (17%), r²SCAN 0.39 eV (18%). At the Si and Ge of a channel, its barriers counted from H₂ in the gas were on average 0.33 eV too low (21%), and its energies to free an H atom 0.48 eV too high (18%). Some of the measured barriers count from H₂ dissolved in the oxide, which could move that first error by 0.1 eV (6%) either way. Those are all in Si, SiGe, SiC or SiO₂, and no other material's, passivant's or step's energy was checked. r²SCAN's anharmonic X–H stretches were on average 2.6% from 12 measured ones, some of them on free surfaces. That failed our check, as it did no better between like cases than predicting no change. Against 10 measured levels of dangling bonds at Si and SiC under SiO₂, HSE06 was 0.58 eV off on average (28% of the gap). That failed our check, as it did no better between like cases than predicting no change. On Si its +1/0 levels were on average 0.31 eV too low (28%), and its 0/−1 levels 0.13 eV too high (12%). On SiC those of a C adatom over a second-layer C, which may not be the measured centre, were 2.01 eV too high (62%). Against 46 measured levels of main-group defects in bulk crystals, placed in the middle of such stacks' channels, HSE06 gave a value for 43, and was 0.13 eV off on average (7% of the gap). That missed our marks, but beat predicting no change between like cases. Against 24 measured levels of transition metals placed likewise, HSE06 was 0.18 eV off on average (13% of the gap). That passed our check. Against 9 measured levels in insulators, which are less surely assigned, HSE06 gave a value for 7, and was 0.54 eV off on average (8% of the insulator's calculated gap), mostly too low. That missed our marks, but beat predicting no change between like cases. Against 36 measured valence offsets at insulators, HSE06 was 0.73 eV off on average (36% of their size), mostly too low. That missed our marks, but beat predicting no change between like cases. HSE06's isotropic hyperfine couplings were a median of 22% from 9 measured ones. That missed our marks, but beat predicting no change between like cases."], "members": [{"member": "at a depth of 0.6 Å (O237, which was bonded to two In and one Hf)", "note": "At mid-gap HSE06 has the charge +2 when bare, and +5 with the passivant. In HSE06's charge +5 the passivant has left the vacancy's neighbours, and bonds only to O197 and O61. The vacancy has itself moved or spread, so that charge's energies and levels include a rearrangement, which the bare defect's may lack. In HSE06's charge +4 the passivant has left the vacancy's neighbours, and bonds only to O197 and O61. The vacancy has itself moved or spread, so that charge's energies and levels include a rearrangement, which the bare defect's may lack. In HSE06's charge +1 the passivated vacancy has moved or spread, by the test that the bare one has. Such a charge's energies and levels include that rearrangement. With the passivant: In HSE06 these atoms have left their sites in the clean stack, by up to 3.4 Å: in charge +5 and +4, In13, O61, O96, O107, O111, O120, O197, O220 and O239; in charge +3 and +2, In13, O61, O96, O107, O111, O120, O220 and O239; in charge +1, In5, In13, O61, O96, O107, O111, O120, O220 and O239. The energies and levels of such a charge include that rearrangement. With the passivant: In HSE06's charge +5, +4, +3, +2 and +1 the stack has rebonded well beyond the defect, and an atom over 5 Å away has moved by over 1 Å. Its energy and levels include that rearrangement. "}, {"member": "at a depth of 1.3 Å (O91, which was bonded to three In and one Hf)", "note": "At mid-gap HSE06 has the charge +2 when bare, and +5 with the passivant. In HSE06's charge +5 the passivant has left the vacancy's neighbours, and bonds only to O90 and O126. The vacancy has itself moved or spread, so that charge's energies and levels include a rearrangement, which the bare defect's may lack. In HSE06's charge +4 and +3 the passivated vacancy has moved or spread, by the test that the bare one has. Such a charge's energies and levels include that rearrangement. Bare: In r²SCAN charge +2 lies 0.88 eV lower, by its relaxation alone, once the defect has moved to a site nearby, which isn't counted here. With the passivant: In HSE06 these atoms have left their sites in the clean stack, by up to 3.5 Å: in charge +5, In38, O57, O61, O79, O96 and O239; in charge +4 and +3, N251, In38, O57, O61, O79, O96 and O239; in charge +2, O57, O61, O96 and O239; in charge +1, O61, O96 and O239. The energies and levels of such a charge include that rearrangement. With the passivant: In charge +3 the atoms ended in different forms in HSE06 and r²SCAN, so part of their difference is one of structure. With the passivant: In HSE06's charge +5, +4, +3, +2 and +1 the stack has rebonded well beyond the defect, and an atom over 5 Å away has moved by over 1 Å. Its energy and levels include that rearrangement. With the passivant: In HSE06 the far atoms' potential fits the model of charge +5, +4 and +3 poorly, so its correction is less sure."}, {"member": "at a depth of 2.4 Å (O130, which was bonded to four In)", "note": "At mid-gap HSE06 has the charge +2 when bare, and +5 with the passivant. With the passivant: In HSE06 these atoms have left their sites in the clean stack, by up to 2.1 Å: in charge +5 and +4, N251 and In29; in charge +3, +2 and +1, N251; in charge −1, O220. The energies and levels of such a charge include that rearrangement. With the passivant: In charge +4 and +3 the atoms ended in different forms in HSE06 and r²SCAN, so part of their difference is one of structure. "}, {"member": "at a depth of 6.5 Å (O86, which was bonded to four In)", "note": "At mid-gap HSE06 has the charge +2 when bare, and +5 with the passivant. In HSE06's charge +5 and +4 the passivated vacancy has moved or spread, by the test that the bare one has. Such a charge's energies and levels include that rearrangement. With the passivant: In r²SCAN charge +2 lies 1.15 eV lower, by its relaxation alone, once the defect has moved to a site nearby, which isn't counted here. With the passivant: In r²SCAN charge +1 lies 0.36 eV lower, by its relaxation alone, once the defect has moved to a site nearby, which isn't counted here. With the passivant: In HSE06 these atoms have left their sites in the clean stack, by up to 2.5 Å: in charge +5, N251, In5, In28, In44, O54, O61, O121 and O128; in charge +4, N251, In5, In28, In44, O54, O61, O121, O128 and O240. The energies and levels of such a charge include that rearrangement. With the passivant: In HSE06's charge +5 and +4 the stack has rebonded well beyond the defect, and an atom over 5 Å away has moved by over 1 Å. Its energy and levels include that rearrangement. With the passivant: In HSE06 the far atoms' potential fits the model of charge +5 and +4 poorly, so its correction is less sure. ", "HSE06": -3.0}]}, {"quantity": "the level +5/+4 with the passivant, in eV over the valence edge of amorphous In₂O₃", "methods_and_checks": ["Plane-wave PAW DFT, with waves that fade out about a cutoff of 510 eV and end at 561, the one k-point (¼, ¼, ¼) and 0.01 eV of Gaussian smearing. The meta-GGA r²SCAN and the screened hybrid HSE06 each relaxed all the atoms, at a fixed lattice. The learned potential PET-MAD proposed the forms. Each defect is in its lowest held charge, and a group such as OH is whole unless a note says otherwise. A layer's band edges are calculated apart, in the same functional on a k-mesh, and lined up by the potential at its inner atoms. They are the bulk material's, and lack a thin layer's confinement, though a monolayer's are those of the lone sheet. A crystal's have r²SCAN's shift from spin–orbit coupling, which nothing else has, and a glass's lie in the tails of its bands. Against 10 measured activation energies of H₂'s reaction with dangling bonds and of the H's loss, with zero-point terms, HSE06 was 0.35 eV off on average (16% of their size). That missed our marks, but beat predicting no change between like cases. The others' mean misses were: HISS 0.36 eV (17%), r²SCAN 0.39 eV (18%). At the Si and Ge of a channel, its barriers counted from H₂ in the gas were on average 0.33 eV too low (21%), and its energies to free an H atom 0.48 eV too high (18%). Some of the measured barriers count from H₂ dissolved in the oxide, which could move that first error by 0.1 eV (6%) either way. Those are all in Si, SiGe, SiC or SiO₂, and no other material's, passivant's or step's energy was checked. r²SCAN's anharmonic X–H stretches were on average 2.6% from 12 measured ones, some of them on free surfaces. That failed our check, as it did no better between like cases than predicting no change. Against 10 measured levels of dangling bonds at Si and SiC under SiO₂, HSE06 was 0.58 eV off on average (28% of the gap). That failed our check, as it did no better between like cases than predicting no change. On Si its +1/0 levels were on average 0.31 eV too low (28%), and its 0/−1 levels 0.13 eV too high (12%). On SiC those of a C adatom over a second-layer C, which may not be the measured centre, were 2.01 eV too high (62%). Against 46 measured levels of main-group defects in bulk crystals, placed in the middle of such stacks' channels, HSE06 gave a value for 43, and was 0.13 eV off on average (7% of the gap). That missed our marks, but beat predicting no change between like cases. Against 24 measured levels of transition metals placed likewise, HSE06 was 0.18 eV off on average (13% of the gap). That passed our check. Against 9 measured levels in insulators, which are less surely assigned, HSE06 gave a value for 7, and was 0.54 eV off on average (8% of the insulator's calculated gap), mostly too low. That missed our marks, but beat predicting no change between like cases. Against 36 measured valence offsets at insulators, HSE06 was 0.73 eV off on average (36% of their size), mostly too low. That missed our marks, but beat predicting no change between like cases. HSE06's isotropic hyperfine couplings were a median of 22% from 9 measured ones. That missed our marks, but beat predicting no change between like cases."], "members": [{"member": "at a depth of 0.6 Å (O237, which was bonded to two In and one Hf)", "note": "In HSE06 these two charges are never the lowest together. In HSE06's charge +5 the passivant has left the vacancy's neighbours, and bonds only to O197 and O61. The vacancy has itself moved or spread, so that charge's energies and levels include a rearrangement, which the bare defect's may lack. In HSE06's charge +4 the passivant has left the vacancy's neighbours, and bonds only to O197 and O61. The vacancy has itself moved or spread, so that charge's energies and levels include a rearrangement, which the bare defect's may lack. In HSE06's charge +1 the passivated vacancy has moved or spread, by the test that the bare one has. Such a charge's energies and levels include that rearrangement. With the passivant: In HSE06 these atoms have left their sites in the clean stack, by up to 3.4 Å: in charge +5 and +4, In13, O61, O96, O107, O111, O120, O197, O220 and O239; in charge +3 and +2, In13, O61, O96, O107, O111, O120, O220 and O239; in charge +1, In5, In13, O61, O96, O107, O111, O120, O220 and O239. The energies and levels of such a charge include that rearrangement. With the passivant: In HSE06's charge +5, +4, +3, +2 and +1 the stack has rebonded well beyond the defect, and an atom over 5 Å away has moved by over 1 Å. Its energy and levels include that rearrangement. "}, {"member": "at a depth of 1.3 Å (O91, which was bonded to three In and one Hf)", "note": "In HSE06's charge +5 the passivant has left the vacancy's neighbours, and bonds only to O90 and O126. The vacancy has itself moved or spread, so that charge's energies and levels include a rearrangement, which the bare defect's may lack. In HSE06's charge +4 and +3 the passivated vacancy has moved or spread, by the test that the bare one has. Such a charge's energies and levels include that rearrangement. Bare: In r²SCAN charge +2 lies 0.88 eV lower, by its relaxation alone, once the defect has moved to a site nearby, which isn't counted here. With the passivant: In HSE06 these atoms have left their sites in the clean stack, by up to 3.5 Å: in charge +5, In38, O57, O61, O79, O96 and O239; in charge +4 and +3, N251, In38, O57, O61, O79, O96 and O239; in charge +2, O57, O61, O96 and O239; in charge +1, O61, O96 and O239. The energies and levels of such a charge include that rearrangement. With the passivant: In charge +3 the atoms ended in different forms in HSE06 and r²SCAN, so part of their difference is one of structure. With the passivant: In HSE06's charge +5, +4, +3, +2 and +1 the stack has rebonded well beyond the defect, and an atom over 5 Å away has moved by over 1 Å. Its energy and levels include that rearrangement. With the passivant: In HSE06 the far atoms' potential fits the model of charge +5, +4 and +3 poorly, so its correction is less sure.", "HSE06": 1.56, "HISS": 1.96, "r²SCAN": 0.72}, {"member": "at a depth of 2.4 Å (O130, which was bonded to four In)", "note": "With the passivant: In HSE06 these atoms have left their sites in the clean stack, by up to 2.1 Å: in charge +5 and +4, N251 and In29; in charge +3, +2 and +1, N251; in charge −1, O220. The energies and levels of such a charge include that rearrangement. With the passivant: In charge +4 and +3 the atoms ended in different forms in HSE06 and r²SCAN, so part of their difference is one of structure. "}, {"member": "at a depth of 6.5 Å (O86, which was bonded to four In)", "note": "In HSE06's charge +5 and +4 the passivated vacancy has moved or spread, by the test that the bare one has. Such a charge's energies and levels include that rearrangement. With the passivant: In r²SCAN charge +2 lies 1.15 eV lower, by its relaxation alone, once the defect has moved to a site nearby, which isn't counted here. With the passivant: In r²SCAN charge +1 lies 0.36 eV lower, by its relaxation alone, once the defect has moved to a site nearby, which isn't counted here. With the passivant: In HSE06 these atoms have left their sites in the clean stack, by up to 2.5 Å: in charge +5, N251, In5, In28, In44, O54, O61, O121 and O128; in charge +4, N251, In5, In28, In44, O54, O61, O121, O128 and O240. The energies and levels of such a charge include that rearrangement. With the passivant: In HSE06's charge +5 and +4 the stack has rebonded well beyond the defect, and an atom over 5 Å away has moved by over 1 Å. Its energy and levels include that rearrangement. With the passivant: In HSE06 the far atoms' potential fits the model of charge +5 and +4 poorly, so its correction is less sure. "}]}, {"quantity": "the level +4/+3 with the passivant, in eV over the valence edge of amorphous In₂O₃", "methods_and_checks": ["Plane-wave PAW DFT, with waves that fade out about a cutoff of 510 eV and end at 561, the one k-point (¼, ¼, ¼) and 0.01 eV of Gaussian smearing. The meta-GGA r²SCAN and the screened hybrid HSE06 each relaxed all the atoms, at a fixed lattice. The learned potential PET-MAD proposed the forms. Each defect is in its lowest held charge, and a group such as OH is whole unless a note says otherwise. A layer's band edges are calculated apart, in the same functional on a k-mesh, and lined up by the potential at its inner atoms. They are the bulk material's, and lack a thin layer's confinement, though a monolayer's are those of the lone sheet. A crystal's have r²SCAN's shift from spin–orbit coupling, which nothing else has, and a glass's lie in the tails of its bands. Against 10 measured activation energies of H₂'s reaction with dangling bonds and of the H's loss, with zero-point terms, HSE06 was 0.35 eV off on average (16% of their size). That missed our marks, but beat predicting no change between like cases. The others' mean misses were: HISS 0.36 eV (17%), r²SCAN 0.39 eV (18%). At the Si and Ge of a channel, its barriers counted from H₂ in the gas were on average 0.33 eV too low (21%), and its energies to free an H atom 0.48 eV too high (18%). Some of the measured barriers count from H₂ dissolved in the oxide, which could move that first error by 0.1 eV (6%) either way. Those are all in Si, SiGe, SiC or SiO₂, and no other material's, passivant's or step's energy was checked. r²SCAN's anharmonic X–H stretches were on average 2.6% from 12 measured ones, some of them on free surfaces. That failed our check, as it did no better between like cases than predicting no change. Against 10 measured levels of dangling bonds at Si and SiC under SiO₂, HSE06 was 0.58 eV off on average (28% of the gap). That failed our check, as it did no better between like cases than predicting no change. On Si its +1/0 levels were on average 0.31 eV too low (28%), and its 0/−1 levels 0.13 eV too high (12%). On SiC those of a C adatom over a second-layer C, which may not be the measured centre, were 2.01 eV too high (62%). Against 46 measured levels of main-group defects in bulk crystals, placed in the middle of such stacks' channels, HSE06 gave a value for 43, and was 0.13 eV off on average (7% of the gap). That missed our marks, but beat predicting no change between like cases. Against 24 measured levels of transition metals placed likewise, HSE06 was 0.18 eV off on average (13% of the gap). That passed our check. Against 9 measured levels in insulators, which are less surely assigned, HSE06 gave a value for 7, and was 0.54 eV off on average (8% of the insulator's calculated gap), mostly too low. That missed our marks, but beat predicting no change between like cases. Against 36 measured valence offsets at insulators, HSE06 was 0.73 eV off on average (36% of their size), mostly too low. That missed our marks, but beat predicting no change between like cases. HSE06's isotropic hyperfine couplings were a median of 22% from 9 measured ones. That missed our marks, but beat predicting no change between like cases."], "members": [{"member": "at a depth of 0.6 Å (O237, which was bonded to two In and one Hf)", "note": "In HSE06 these two charges are never the lowest together. In HSE06's charge +5 the passivant has left the vacancy's neighbours, and bonds only to O197 and O61. The vacancy has itself moved or spread, so that charge's energies and levels include a rearrangement, which the bare defect's may lack. In HSE06's charge +4 the passivant has left the vacancy's neighbours, and bonds only to O197 and O61. The vacancy has itself moved or spread, so that charge's energies and levels include a rearrangement, which the bare defect's may lack. In HSE06's charge +1 the passivated vacancy has moved or spread, by the test that the bare one has. Such a charge's energies and levels include that rearrangement. With the passivant: In HSE06 these atoms have left their sites in the clean stack, by up to 3.4 Å: in charge +5 and +4, In13, O61, O96, O107, O111, O120, O197, O220 and O239; in charge +3 and +2, In13, O61, O96, O107, O111, O120, O220 and O239; in charge +1, In5, In13, O61, O96, O107, O111, O120, O220 and O239. The energies and levels of such a charge include that rearrangement. With the passivant: In HSE06's charge +5, +4, +3, +2 and +1 the stack has rebonded well beyond the defect, and an atom over 5 Å away has moved by over 1 Å. Its energy and levels include that rearrangement. ", "TASK": 1.0}, {"member": "at a depth of 1.3 Å (O91, which was bonded to three In and one Hf)", "note": "In HSE06's charge +5 the passivant has left the vacancy's neighbours, and bonds only to O90 and O126. The vacancy has itself moved or spread, so that charge's energies and levels include a rearrangement, which the bare defect's may lack. In HSE06's charge +4 and +3 the passivated vacancy has moved or spread, by the test that the bare one has. Such a charge's energies and levels include that rearrangement. Bare: In r²SCAN charge +2 lies 0.88 eV lower, by its relaxation alone, once the defect has moved to a site nearby, which isn't counted here. With the passivant: In HSE06 these atoms have left their sites in the clean stack, by up to 3.5 Å: in charge +5, In38, O57, O61, O79, O96 and O239; in charge +4 and +3, N251, In38, O57, O61, O79, O96 and O239; in charge +2, O57, O61, O96 and O239; in charge +1, O61, O96 and O239. The energies and levels of such a charge include that rearrangement. With the passivant: In charge +3 the atoms ended in different forms in HSE06 and r²SCAN, so part of their difference is one of structure. With the passivant: In HSE06's charge +5, +4, +3, +2 and +1 the stack has rebonded well beyond the defect, and an atom over 5 Å away has moved by over 1 Å. Its energy and levels include that rearrangement. With the passivant: In HSE06 the far atoms' potential fits the model of charge +5, +4 and +3 poorly, so its correction is less sure.", "HISS": 2.64, "TASK": 1.32}, {"member": "at a depth of 2.4 Å (O130, which was bonded to four In)", "note": "In HSE06 these two charges are never the lowest together. With the passivant: In HSE06 these atoms have left their sites in the clean stack, by up to 2.1 Å: in charge +5 and +4, N251 and In29; in charge +3, +2 and +1, N251; in charge −1, O220. The energies and levels of such a charge include that rearrangement. With the passivant: In charge +4 and +3 the atoms ended in different forms in HSE06 and r²SCAN, so part of their difference is one of structure. ", "HISS": 2.44, "TASK": 1.2, "r²SCAN": 1.32}]}, {"quantity": "the level +3/+2 with the passivant, in eV over the valence edge of amorphous In₂O₃", "methods_and_checks": ["Plane-wave PAW DFT, with waves that fade out about a cutoff of 510 eV and end at 561, the one k-point (¼, ¼, ¼) and 0.01 eV of Gaussian smearing. The meta-GGA r²SCAN and the screened hybrid HSE06 each relaxed all the atoms, at a fixed lattice. The learned potential PET-MAD proposed the forms. Each defect is in its lowest held charge, and a group such as OH is whole unless a note says otherwise. A layer's band edges are calculated apart, in the same functional on a k-mesh, and lined up by the potential at its inner atoms. They are the bulk material's, and lack a thin layer's confinement, though a monolayer's are those of the lone sheet. A crystal's have r²SCAN's shift from spin–orbit coupling, which nothing else has, and a glass's lie in the tails of its bands. Against 10 measured activation energies of H₂'s reaction with dangling bonds and of the H's loss, with zero-point terms, HSE06 was 0.35 eV off on average (16% of their size). That missed our marks, but beat predicting no change between like cases. The others' mean misses were: HISS 0.36 eV (17%), r²SCAN 0.39 eV (18%). At the Si and Ge of a channel, its barriers counted from H₂ in the gas were on average 0.33 eV too low (21%), and its energies to free an H atom 0.48 eV too high (18%). Some of the measured barriers count from H₂ dissolved in the oxide, which could move that first error by 0.1 eV (6%) either way. Those are all in Si, SiGe, SiC or SiO₂, and no other material's, passivant's or step's energy was checked. r²SCAN's anharmonic X–H stretches were on average 2.6% from 12 measured ones, some of them on free surfaces. That failed our check, as it did no better between like cases than predicting no change. Against 10 measured levels of dangling bonds at Si and SiC under SiO₂, HSE06 was 0.58 eV off on average (28% of the gap). That failed our check, as it did no better between like cases than predicting no change. On Si its +1/0 levels were on average 0.31 eV too low (28%), and its 0/−1 levels 0.13 eV too high (12%). On SiC those of a C adatom over a second-layer C, which may not be the measured centre, were 2.01 eV too high (62%). Against 46 measured levels of main-group defects in bulk crystals, placed in the middle of such stacks' channels, HSE06 gave a value for 43, and was 0.13 eV off on average (7% of the gap). That missed our marks, but beat predicting no change between like cases. Against 24 measured levels of transition metals placed likewise, HSE06 was 0.18 eV off on average (13% of the gap). That passed our check. Against 9 measured levels in insulators, which are less surely assigned, HSE06 gave a value for 7, and was 0.54 eV off on average (8% of the insulator's calculated gap), mostly too low. That missed our marks, but beat predicting no change between like cases. Against 36 measured valence offsets at insulators, HSE06 was 0.73 eV off on average (36% of their size), mostly too low. That missed our marks, but beat predicting no change between like cases. HSE06's isotropic hyperfine couplings were a median of 22% from 9 measured ones. That missed our marks, but beat predicting no change between like cases."], "members": [{"member": "at a depth of 0.6 Å (O237, which was bonded to two In and one Hf)", "note": "In HSE06 these two charges are never the lowest together. In HSE06's charge +5 the passivant has left the vacancy's neighbours, and bonds only to O197 and O61. The vacancy has itself moved or spread, so that charge's energies and levels include a rearrangement, which the bare defect's may lack. In HSE06's charge +4 the passivant has left the vacancy's neighbours, and bonds only to O197 and O61. The vacancy has itself moved or spread, so that charge's energies and levels include a rearrangement, which the bare defect's may lack. In HSE06's charge +1 the passivated vacancy has moved or spread, by the test that the bare one has. Such a charge's energies and levels include that rearrangement. With the passivant: In HSE06 these atoms have left their sites in the clean stack, by up to 3.4 Å: in charge +5 and +4, In13, O61, O96, O107, O111, O120, O197, O220 and O239; in charge +3 and +2, In13, O61, O96, O107, O111, O120, O220 and O239; in charge +1, In5, In13, O61, O96, O107, O111, O120, O220 and O239. The energies and levels of such a charge include that rearrangement. With the passivant: In HSE06's charge +5, +4, +3, +2 and +1 the stack has rebonded well beyond the defect, and an atom over 5 Å away has moved by over 1 Å. Its energy and levels include that rearrangement. "}, {"member": "at a depth of 1.3 Å (O91, which was bonded to three In and one Hf)", "note": "In HSE06 these two charges are never the lowest together. In HSE06's charge +5 the passivant has left the vacancy's neighbours, and bonds only to O90 and O126. The vacancy has itself moved or spread, so that charge's energies and levels include a rearrangement, which the bare defect's may lack. In HSE06's charge +4 and +3 the passivated vacancy has moved or spread, by the test that the bare one has. Such a charge's energies and levels include that rearrangement. Bare: In r²SCAN charge +2 lies 0.88 eV lower, by its relaxation alone, once the defect has moved to a site nearby, which isn't counted here. With the passivant: In HSE06 these atoms have left their sites in the clean stack, by up to 3.5 Å: in charge +5, In38, O57, O61, O79, O96 and O239; in charge +4 and +3, N251, In38, O57, O61, O79, O96 and O239; in charge +2, O57, O61, O96 and O239; in charge +1, O61, O96 and O239. The energies and levels of such a charge include that rearrangement. With the passivant: In charge +3 the atoms ended in different forms in HSE06 and r²SCAN, so part of their difference is one of structure. With the passivant: In HSE06's charge +5, +4, +3, +2 and +1 the stack has rebonded well beyond the defect, and an atom over 5 Å away has moved by over 1 Å. Its energy and levels include that rearrangement. With the passivant: In HSE06 the far atoms' potential fits the model of charge +5, +4 and +3 poorly, so its correction is less sure.", "HSE06": 3.15, "HISS": 3.58, "TASK": 2.4, "r²SCAN": 2.26}, {"member": "at a depth of 2.4 Å (O130, which was bonded to four In)", "note": "In HSE06 these two charges are never the lowest together. With the passivant: In HSE06 these atoms have left their sites in the clean stack, by up to 2.1 Å: in charge +5 and +4, N251 and In29; in charge +3, +2 and +1, N251; in charge −1, O220. The energies and levels of such a charge include that rearrangement. With the passivant: In charge +4 and +3 the atoms ended in different forms in HSE06 and r²SCAN, so part of their difference is one of structure. ", "HSE06": 1.49, "TASK": 0.95, "r²SCAN": 0.67}]}, {"quantity": "the level +2/+1 with the passivant, in eV over the valence edge of amorphous In₂O₃", "methods_and_checks": ["Plane-wave PAW DFT, with waves that fade out about a cutoff of 510 eV and end at 561, the one k-point (¼, ¼, ¼) and 0.01 eV of Gaussian smearing. The meta-GGA r²SCAN and the screened hybrid HSE06 each relaxed all the atoms, at a fixed lattice. The learned potential PET-MAD proposed the forms. Each defect is in its lowest held charge, and a group such as OH is whole unless a note says otherwise. A layer's band edges are calculated apart, in the same functional on a k-mesh, and lined up by the potential at its inner atoms. They are the bulk material's, and lack a thin layer's confinement, though a monolayer's are those of the lone sheet. A crystal's have r²SCAN's shift from spin–orbit coupling, which nothing else has, and a glass's lie in the tails of its bands. Against 10 measured activation energies of H₂'s reaction with dangling bonds and of the H's loss, with zero-point terms, HSE06 was 0.35 eV off on average (16% of their size). That missed our marks, but beat predicting no change between like cases. The others' mean misses were: HISS 0.36 eV (17%), r²SCAN 0.39 eV (18%). At the Si and Ge of a channel, its barriers counted from H₂ in the gas were on average 0.33 eV too low (21%), and its energies to free an H atom 0.48 eV too high (18%). Some of the measured barriers count from H₂ dissolved in the oxide, which could move that first error by 0.1 eV (6%) either way. Those are all in Si, SiGe, SiC or SiO₂, and no other material's, passivant's or step's energy was checked. r²SCAN's anharmonic X–H stretches were on average 2.6% from 12 measured ones, some of them on free surfaces. That failed our check, as it did no better between like cases than predicting no change. Against 10 measured levels of dangling bonds at Si and SiC under SiO₂, HSE06 was 0.58 eV off on average (28% of the gap). That failed our check, as it did no better between like cases than predicting no change. On Si its +1/0 levels were on average 0.31 eV too low (28%), and its 0/−1 levels 0.13 eV too high (12%). On SiC those of a C adatom over a second-layer C, which may not be the measured centre, were 2.01 eV too high (62%). Against 46 measured levels of main-group defects in bulk crystals, placed in the middle of such stacks' channels, HSE06 gave a value for 43, and was 0.13 eV off on average (7% of the gap). That missed our marks, but beat predicting no change between like cases. Against 24 measured levels of transition metals placed likewise, HSE06 was 0.18 eV off on average (13% of the gap). That passed our check. Against 9 measured levels in insulators, which are less surely assigned, HSE06 gave a value for 7, and was 0.54 eV off on average (8% of the insulator's calculated gap), mostly too low. That missed our marks, but beat predicting no change between like cases. Against 36 measured valence offsets at insulators, HSE06 was 0.73 eV off on average (36% of their size), mostly too low. That missed our marks, but beat predicting no change between like cases. HSE06's isotropic hyperfine couplings were a median of 22% from 9 measured ones. That missed our marks, but beat predicting no change between like cases."], "members": [{"member": "at a depth of 0.6 Å (O237, which was bonded to two In and one Hf)", "note": "In HSE06 these two charges are never the lowest together. In HSE06's charge +5 the passivant has left the vacancy's neighbours, and bonds only to O197 and O61. The vacancy has itself moved or spread, so that charge's energies and levels include a rearrangement, which the bare defect's may lack. In HSE06's charge +4 the passivant has left the vacancy's neighbours, and bonds only to O197 and O61. The vacancy has itself moved or spread, so that charge's energies and levels include a rearrangement, which the bare defect's may lack. In HSE06's charge +1 the passivated vacancy has moved or spread, by the test that the bare one has. Such a charge's energies and levels include that rearrangement. With the passivant: In HSE06 these atoms have left their sites in the clean stack, by up to 3.4 Å: in charge +5 and +4, In13, O61, O96, O107, O111, O120, O197, O220 and O239; in charge +3 and +2, In13, O61, O96, O107, O111, O120, O220 and O239; in charge +1, In5, In13, O61, O96, O107, O111, O120, O220 and O239. The energies and levels of such a charge include that rearrangement. With the passivant: In HSE06's charge +5, +4, +3, +2 and +1 the stack has rebonded well beyond the defect, and an atom over 5 Å away has moved by over 1 Å. Its energy and levels include that rearrangement. ", "HSE06": 2.44, "HISS": 3.08, "TASK": 1.71}, {"member": "at a depth of 1.3 Å (O91, which was bonded to three In and one Hf)", "note": "In HSE06 these two charges are never the lowest together. In HSE06's charge +5 the passivant has left the vacancy's neighbours, and bonds only to O90 and O126. The vacancy has itself moved or spread, so that charge's energies and levels include a rearrangement, which the bare defect's may lack. In HSE06's charge +4 and +3 the passivated vacancy has moved or spread, by the test that the bare one has. Such a charge's energies and levels include that rearrangement. Bare: In r²SCAN charge +2 lies 0.88 eV lower, by its relaxation alone, once the defect has moved to a site nearby, which isn't counted here. With the passivant: In HSE06 these atoms have left their sites in the clean stack, by up to 3.5 Å: in charge +5, In38, O57, O61, O79, O96 and O239; in charge +4 and +3, N251, In38, O57, O61, O79, O96 and O239; in charge +2, O57, O61, O96 and O239; in charge +1, O61, O96 and O239. The energies and levels of such a charge include that rearrangement. With the passivant: In charge +3 the atoms ended in different forms in HSE06 and r²SCAN, so part of their difference is one of structure. With the passivant: In HSE06's charge +5, +4, +3, +2 and +1 the stack has rebonded well beyond the defect, and an atom over 5 Å away has moved by over 1 Å. Its energy and levels include that rearrangement. With the passivant: In HSE06 the far atoms' potential fits the model of charge +5, +4 and +3 poorly, so its correction is less sure."}, {"member": "at a depth of 2.4 Å (O130, which was bonded to four In)", "note": "In HSE06 these two charges are never the lowest together. With the passivant: In HSE06 these atoms have left their sites in the clean stack, by up to 2.1 Å: in charge +5 and +4, N251 and In29; in charge +3, +2 and +1, N251; in charge −1, O220. The energies and levels of such a charge include that rearrangement. With the passivant: In charge +4 and +3 the atoms ended in different forms in HSE06 and r²SCAN, so part of their difference is one of structure. ", "HSE06": 2.13, "HISS": 2.69, "TASK": 1.42, "r²SCAN": 1.37}]}, {"quantity": "the level +2/−1 with the passivant, in eV over the valence edge of amorphous In₂O₃", "methods_and_checks": ["Plane-wave PAW DFT, with waves that fade out about a cutoff of 510 eV and end at 561, the one k-point (¼, ¼, ¼) and 0.01 eV of Gaussian smearing. The meta-GGA r²SCAN and the screened hybrid HSE06 each relaxed all the atoms, at a fixed lattice. The learned potential PET-MAD proposed the forms. Each defect is in its lowest held charge, and a group such as OH is whole unless a note says otherwise. A layer's band edges are calculated apart, in the same functional on a k-mesh, and lined up by the potential at its inner atoms. They are the bulk material's, and lack a thin layer's confinement, though a monolayer's are those of the lone sheet. A crystal's have r²SCAN's shift from spin–orbit coupling, which nothing else has, and a glass's lie in the tails of its bands. Against 10 measured activation energies of H₂'s reaction with dangling bonds and of the H's loss, with zero-point terms, HSE06 was 0.35 eV off on average (16% of their size). That missed our marks, but beat predicting no change between like cases. The others' mean misses were: HISS 0.36 eV (17%), r²SCAN 0.39 eV (18%). At the Si and Ge of a channel, its barriers counted from H₂ in the gas were on average 0.33 eV too low (21%), and its energies to free an H atom 0.48 eV too high (18%). Some of the measured barriers count from H₂ dissolved in the oxide, which could move that first error by 0.1 eV (6%) either way. Those are all in Si, SiGe, SiC or SiO₂, and no other material's, passivant's or step's energy was checked. r²SCAN's anharmonic X–H stretches were on average 2.6% from 12 measured ones, some of them on free surfaces. That failed our check, as it did no better between like cases than predicting no change. Against 10 measured levels of dangling bonds at Si and SiC under SiO₂, HSE06 was 0.58 eV off on average (28% of the gap). That failed our check, as it did no better between like cases than predicting no change. On Si its +1/0 levels were on average 0.31 eV too low (28%), and its 0/−1 levels 0.13 eV too high (12%). On SiC those of a C adatom over a second-layer C, which may not be the measured centre, were 2.01 eV too high (62%). Against 46 measured levels of main-group defects in bulk crystals, placed in the middle of such stacks' channels, HSE06 gave a value for 43, and was 0.13 eV off on average (7% of the gap). That missed our marks, but beat predicting no change between like cases. Against 24 measured levels of transition metals placed likewise, HSE06 was 0.18 eV off on average (13% of the gap). That passed our check. Against 9 measured levels in insulators, which are less surely assigned, HSE06 gave a value for 7, and was 0.54 eV off on average (8% of the insulator's calculated gap), mostly too low. That missed our marks, but beat predicting no change between like cases. Against 36 measured valence offsets at insulators, HSE06 was 0.73 eV off on average (36% of their size), mostly too low. That missed our marks, but beat predicting no change between like cases. HSE06's isotropic hyperfine couplings were a median of 22% from 9 measured ones. That missed our marks, but beat predicting no change between like cases."], "members": [{"member": "at a depth of 0.6 Å (O237, which was bonded to two In and one Hf)", "note": "In HSE06's charge +5 the passivant has left the vacancy's neighbours, and bonds only to O197 and O61. The vacancy has itself moved or spread, so that charge's energies and levels include a rearrangement, which the bare defect's may lack. In HSE06's charge +4 the passivant has left the vacancy's neighbours, and bonds only to O197 and O61. The vacancy has itself moved or spread, so that charge's energies and levels include a rearrangement, which the bare defect's may lack. In HSE06's charge +1 the passivated vacancy has moved or spread, by the test that the bare one has. Such a charge's energies and levels include that rearrangement. With the passivant: In HSE06 these atoms have left their sites in the clean stack, by up to 3.4 Å: in charge +5 and +4, In13, O61, O96, O107, O111, O120, O197, O220 and O239; in charge +3 and +2, In13, O61, O96, O107, O111, O120, O220 and O239; in charge +1, In5, In13, O61, O96, O107, O111, O120, O220 and O239. The energies and levels of such a charge include that rearrangement. With the passivant: In HSE06's charge +5, +4, +3, +2 and +1 the stack has rebonded well beyond the defect, and an atom over 5 Å away has moved by over 1 Å. Its energy and levels include that rearrangement. ", "HSE06": 2.24, "HISS": 2.79, "TASK": 1.52, "r²SCAN": 1.4}, {"member": "at a depth of 2.4 Å (O130, which was bonded to four In)", "note": "With the passivant: In HSE06 these atoms have left their sites in the clean stack, by up to 2.1 Å: in charge +5 and +4, N251 and In29; in charge +3, +2 and +1, N251; in charge −1, O220. The energies and levels of such a charge include that rearrangement. With the passivant: In charge +4 and +3 the atoms ended in different forms in HSE06 and r²SCAN, so part of their difference is one of structure. ", "HISS": 2.67, "r²SCAN": 1.27}]}, {"quantity": "the level +1/0 with the passivant, in eV over the valence edge of amorphous In₂O₃", "methods_and_checks": ["Plane-wave PAW DFT, with waves that fade out about a cutoff of 510 eV and end at 561, the one k-point (¼, ¼, ¼) and 0.01 eV of Gaussian smearing. The meta-GGA r²SCAN and the screened hybrid HSE06 each relaxed all the atoms, at a fixed lattice. The learned potential PET-MAD proposed the forms. Each defect is in its lowest held charge, and a group such as OH is whole unless a note says otherwise. A layer's band edges are calculated apart, in the same functional on a k-mesh, and lined up by the potential at its inner atoms. They are the bulk material's, and lack a thin layer's confinement, though a monolayer's are those of the lone sheet. A crystal's have r²SCAN's shift from spin–orbit coupling, which nothing else has, and a glass's lie in the tails of its bands. Against 10 measured activation energies of H₂'s reaction with dangling bonds and of the H's loss, with zero-point terms, HSE06 was 0.35 eV off on average (16% of their size). That missed our marks, but beat predicting no change between like cases. The others' mean misses were: HISS 0.36 eV (17%), r²SCAN 0.39 eV (18%). At the Si and Ge of a channel, its barriers counted from H₂ in the gas were on average 0.33 eV too low (21%), and its energies to free an H atom 0.48 eV too high (18%). Some of the measured barriers count from H₂ dissolved in the oxide, which could move that first error by 0.1 eV (6%) either way. Those are all in Si, SiGe, SiC or SiO₂, and no other material's, passivant's or step's energy was checked. r²SCAN's anharmonic X–H stretches were on average 2.6% from 12 measured ones, some of them on free surfaces. That failed our check, as it did no better between like cases than predicting no change. Against 10 measured levels of dangling bonds at Si and SiC under SiO₂, HSE06 was 0.58 eV off on average (28% of the gap). That failed our check, as it did no better between like cases than predicting no change. On Si its +1/0 levels were on average 0.31 eV too low (28%), and its 0/−1 levels 0.13 eV too high (12%). On SiC those of a C adatom over a second-layer C, which may not be the measured centre, were 2.01 eV too high (62%). Against 46 measured levels of main-group defects in bulk crystals, placed in the middle of such stacks' channels, HSE06 gave a value for 43, and was 0.13 eV off on average (7% of the gap). That missed our marks, but beat predicting no change between like cases. Against 24 measured levels of transition metals placed likewise, HSE06 was 0.18 eV off on average (13% of the gap). That passed our check. Against 9 measured levels in insulators, which are less surely assigned, HSE06 gave a value for 7, and was 0.54 eV off on average (8% of the insulator's calculated gap), mostly too low. That missed our marks, but beat predicting no change between like cases. Against 36 measured valence offsets at insulators, HSE06 was 0.73 eV off on average (36% of their size), mostly too low. That missed our marks, but beat predicting no change between like cases. HSE06's isotropic hyperfine couplings were a median of 22% from 9 measured ones. That missed our marks, but beat predicting no change between like cases."], "members": [{"member": "at a depth of 0.6 Å (O237, which was bonded to two In and one Hf)", "note": "In HSE06 these two charges are never the lowest together. In HSE06's charge +5 the passivant has left the vacancy's neighbours, and bonds only to O197 and O61. The vacancy has itself moved or spread, so that charge's energies and levels include a rearrangement, which the bare defect's may lack. In HSE06's charge +4 the passivant has left the vacancy's neighbours, and bonds only to O197 and O61. The vacancy has itself moved or spread, so that charge's energies and levels include a rearrangement, which the bare defect's may lack. In HSE06's charge +1 the passivated vacancy has moved or spread, by the test that the bare one has. Such a charge's energies and levels include that rearrangement. With the passivant: In HSE06 these atoms have left their sites in the clean stack, by up to 3.4 Å: in charge +5 and +4, In13, O61, O96, O107, O111, O120, O197, O220 and O239; in charge +3 and +2, In13, O61, O96, O107, O111, O120, O220 and O239; in charge +1, In5, In13, O61, O96, O107, O111, O120, O220 and O239. The energies and levels of such a charge include that rearrangement. With the passivant: In HSE06's charge +5, +4, +3, +2 and +1 the stack has rebonded well beyond the defect, and an atom over 5 Å away has moved by over 1 Å. Its energy and levels include that rearrangement. ", "HSE06": 2.06, "HISS": 2.5, "TASK": 1.1, "r²SCAN": 1.05}, {"member": "at a depth of 1.3 Å (O91, which was bonded to three In and one Hf)", "note": "In HSE06 these two charges are never the lowest together. In HSE06's charge +5 the passivant has left the vacancy's neighbours, and bonds only to O90 and O126. The vacancy has itself moved or spread, so that charge's energies and levels include a rearrangement, which the bare defect's may lack. In HSE06's charge +4 and +3 the passivated vacancy has moved or spread, by the test that the bare one has. Such a charge's energies and levels include that rearrangement. Bare: In r²SCAN charge +2 lies 0.88 eV lower, by its relaxation alone, once the defect has moved to a site nearby, which isn't counted here. With the passivant: In HSE06 these atoms have left their sites in the clean stack, by up to 3.5 Å: in charge +5, In38, O57, O61, O79, O96 and O239; in charge +4 and +3, N251, In38, O57, O61, O79, O96 and O239; in charge +2, O57, O61, O96 and O239; in charge +1, O61, O96 and O239. The energies and levels of such a charge include that rearrangement. With the passivant: In charge +3 the atoms ended in different forms in HSE06 and r²SCAN, so part of their difference is one of structure. With the passivant: In HSE06's charge +5, +4, +3, +2 and +1 the stack has rebonded well beyond the defect, and an atom over 5 Å away has moved by over 1 Å. Its energy and levels include that rearrangement. With the passivant: In HSE06 the far atoms' potential fits the model of charge +5, +4 and +3 poorly, so its correction is less sure."}, {"member": "at a depth of 2.4 Å (O130, which was bonded to four In)", "note": "In HSE06 these two charges are never the lowest together. With the passivant: In HSE06 these atoms have left their sites in the clean stack, by up to 2.1 Å: in charge +5 and +4, N251 and In29; in charge +3, +2 and +1, N251; in charge −1, O220. The energies and levels of such a charge include that rearrangement. With the passivant: In charge +4 and +3 the atoms ended in different forms in HSE06 and r²SCAN, so part of their difference is one of structure. ", "TASK": 1.06}]}, {"quantity": "the level 0/−1 with the passivant, in eV over the valence edge of amorphous In₂O₃", "methods_and_checks": ["Plane-wave PAW DFT, with waves that fade out about a cutoff of 510 eV and end at 561, the one k-point (¼, ¼, ¼) and 0.01 eV of Gaussian smearing. The meta-GGA r²SCAN and the screened hybrid HSE06 each relaxed all the atoms, at a fixed lattice. The learned potential PET-MAD proposed the forms. Each defect is in its lowest held charge, and a group such as OH is whole unless a note says otherwise. A layer's band edges are calculated apart, in the same functional on a k-mesh, and lined up by the potential at its inner atoms. They are the bulk material's, and lack a thin layer's confinement, though a monolayer's are those of the lone sheet. A crystal's have r²SCAN's shift from spin–orbit coupling, which nothing else has, and a glass's lie in the tails of its bands. Against 10 measured activation energies of H₂'s reaction with dangling bonds and of the H's loss, with zero-point terms, HSE06 was 0.35 eV off on average (16% of their size). That missed our marks, but beat predicting no change between like cases. The others' mean misses were: HISS 0.36 eV (17%), r²SCAN 0.39 eV (18%). At the Si and Ge of a channel, its barriers counted from H₂ in the gas were on average 0.33 eV too low (21%), and its energies to free an H atom 0.48 eV too high (18%). Some of the measured barriers count from H₂ dissolved in the oxide, which could move that first error by 0.1 eV (6%) either way. Those are all in Si, SiGe, SiC or SiO₂, and no other material's, passivant's or step's energy was checked. r²SCAN's anharmonic X–H stretches were on average 2.6% from 12 measured ones, some of them on free surfaces. That failed our check, as it did no better between like cases than predicting no change. Against 10 measured levels of dangling bonds at Si and SiC under SiO₂, HSE06 was 0.58 eV off on average (28% of the gap). That failed our check, as it did no better between like cases than predicting no change. On Si its +1/0 levels were on average 0.31 eV too low (28%), and its 0/−1 levels 0.13 eV too high (12%). On SiC those of a C adatom over a second-layer C, which may not be the measured centre, were 2.01 eV too high (62%). Against 46 measured levels of main-group defects in bulk crystals, placed in the middle of such stacks' channels, HSE06 gave a value for 43, and was 0.13 eV off on average (7% of the gap). That missed our marks, but beat predicting no change between like cases. Against 24 measured levels of transition metals placed likewise, HSE06 was 0.18 eV off on average (13% of the gap). That passed our check. Against 9 measured levels in insulators, which are less surely assigned, HSE06 gave a value for 7, and was 0.54 eV off on average (8% of the insulator's calculated gap), mostly too low. That missed our marks, but beat predicting no change between like cases. Against 36 measured valence offsets at insulators, HSE06 was 0.73 eV off on average (36% of their size), mostly too low. That missed our marks, but beat predicting no change between like cases. HSE06's isotropic hyperfine couplings were a median of 22% from 9 measured ones. That missed our marks, but beat predicting no change between like cases."], "members": [{"member": "at a depth of 0.6 Å (O237, which was bonded to two In and one Hf)", "note": "In HSE06 these two charges are never the lowest together. In HSE06's charge +5 the passivant has left the vacancy's neighbours, and bonds only to O197 and O61. The vacancy has itself moved or spread, so that charge's energies and levels include a rearrangement, which the bare defect's may lack. In HSE06's charge +4 the passivant has left the vacancy's neighbours, and bonds only to O197 and O61. The vacancy has itself moved or spread, so that charge's energies and levels include a rearrangement, which the bare defect's may lack. In HSE06's charge +1 the passivated vacancy has moved or spread, by the test that the bare one has. Such a charge's energies and levels include that rearrangement. With the passivant: In HSE06 these atoms have left their sites in the clean stack, by up to 3.4 Å: in charge +5 and +4, In13, O61, O96, O107, O111, O120, O197, O220 and O239; in charge +3 and +2, In13, O61, O96, O107, O111, O120, O220 and O239; in charge +1, In5, In13, O61, O96, O107, O111, O120, O220 and O239. The energies and levels of such a charge include that rearrangement. With the passivant: In HSE06's charge +5, +4, +3, +2 and +1 the stack has rebonded well beyond the defect, and an atom over 5 Å away has moved by over 1 Å. Its energy and levels include that rearrangement. ", "HSE06": 2.2, "HISS": 2.79, "TASK": 1.74}, {"member": "at a depth of 1.3 Å (O91, which was bonded to three In and one Hf)", "note": "In HSE06 these two charges are never the lowest together. In HSE06's charge +5 the passivant has left the vacancy's neighbours, and bonds only to O90 and O126. The vacancy has itself moved or spread, so that charge's energies and levels include a rearrangement, which the bare defect's may lack. In HSE06's charge +4 and +3 the passivated vacancy has moved or spread, by the test that the bare one has. Such a charge's energies and levels include that rearrangement. Bare: In r²SCAN charge +2 lies 0.88 eV lower, by its relaxation alone, once the defect has moved to a site nearby, which isn't counted here. With the passivant: In HSE06 these atoms have left their sites in the clean stack, by up to 3.5 Å: in charge +5, In38, O57, O61, O79, O96 and O239; in charge +4 and +3, N251, In38, O57, O61, O79, O96 and O239; in charge +2, O57, O61, O96 and O239; in charge +1, O61, O96 and O239. The energies and levels of such a charge include that rearrangement. With the passivant: In charge +3 the atoms ended in different forms in HSE06 and r²SCAN, so part of their difference is one of structure. With the passivant: In HSE06's charge +5, +4, +3, +2 and +1 the stack has rebonded well beyond the defect, and an atom over 5 Å away has moved by over 1 Å. Its energy and levels include that rearrangement. With the passivant: In HSE06 the far atoms' potential fits the model of charge +5, +4 and +3 poorly, so its correction is less sure.", "HSE06": 2.05, "HISS": 2.7, "TASK": 1.63, "r²SCAN": 1.36}, {"member": "at a depth of 2.4 Å (O130, which was bonded to four In)", "note": "In HSE06 these two charges are never the lowest together. With the passivant: In HSE06 these atoms have left their sites in the clean stack, by up to 2.1 Å: in charge +5 and +4, N251 and In29; in charge +3, +2 and +1, N251; in charge −1, O220. The energies and levels of such a charge include that rearrangement. With the passivant: In charge +4 and +3 the atoms ended in different forms in HSE06 and r²SCAN, so part of their difference is one of structure. ", "HSE06": 1.89, "HISS": 2.55, "TASK": 1.29, "r²SCAN": 1.2}]}]}